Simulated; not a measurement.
{"formula": "Fr2AuBr7", "space_group": "I4/mmm", "property": "Mössbauer parameters", "of": {"nucleus": "197Au"}, "method": {"name": "r²SCAN+rVV10", "program": "dft", "known_error": "Those of linear gold(I) were 11 to 38% too small, and those of square-planar gold(III) up to 1.9 mm/s off, most of all where the measured one is near zero."}, "notes": ["Spin–orbit coupling is left out, which can move the gradients at and beside Au. In our tests it moved some heavy elements' by next to nothing, and Bi's in Bi₂Se₃ by over half.", "The remaining notes are on the crystal's structure and ground state.", "Nearly all the compounds of Fr from which the hull is built are copies of like elements' compounds, so a missing competing phase is likelier than usual.", "In our tests on compounds of Rh, Ir, Pd, Pt or Au with oxygen or a halogen, the gap in r²SCAN+rVV10 was typically 30 to 50% narrower than HSE06's, which may itself be too wide.", "With spin–orbit coupling a gap in r²SCAN+rVV10 is usually too narrow, so it needn't be nearer the real one than the gap without."], "structure": {"cell": {"a": 8.018, "c": 11.298}, "sites": [["Fr", "4d", 0, 0.5, 0.25], ["Au", "2a", 0, 0, 0], ["Br", "2b", 0, 0, 0.5], ["Br", "4e", 0, 0, 0.2738], ["Br", "8h", 0.2172, 0.2172, 0]], "relaxed_in": "r²SCAN+rVV10", "starting_structure": "a guess, made by putting other elements into another crystal's structure, with its cell estimated from like compounds, by learned potentials and a fit to DFT's volumes"}, "values": {"sites": {"Au": {"isomer_shift_mm_per_s": null, "quadrupole_splitting_mm_per_s": 0.52, "Vzz_1e21_V_per_m2": 4.87, "asymmetry": 0, "Vzz_axis": "along c"}}}, "ground_state": {"method": "r²SCAN+rVV10", "program": "dft", "energy_above_hull_meV_per_atom": 0, "magnetic_order": "none"}, "notes_on_the_results": {"notes": ["The parameters are for atoms at rest. Velocities are for the γ ray of 77.3 keV. The splitting has the sign of eQVzz, for the ground level's tabulated quadrupole moment Q of +547 mb (Stone, IAEA, INDC(NDS)-0833, 2021).", "At Au the isomer shift comes out as +0.48 mm/s.", "By Löwdin's projections in the DFT code, Au's d orbitals hold 9.37 electrons, and dxy + dx²−y² − (dxz + dyz)/2 − dz² is −0.43, with z along the axis of Vzz. These counts move charge from anions to cations, so they compare only between sites with like neighbours, and to about 0.03 electron. A positive imbalance makes Vzz more positive, but uneven p orbitals, which aren't counted, often outweigh it.", "The isomer shift is against a source in Pt, from the density at the nucleus by a straight line that is fitted to the measured shifts of 12 sites. It misses those by nearly a fifth of their range, so the shift isn't given as a value."]}, "run_times": {"this_property": ["r²SCAN+rVV10 single point with electric field gradients (10 atoms, 5×5×5 k-mesh): 17 s on 4 vCPUs (Intel Xeon).", "r²SCAN+rVV10 single point (10 atoms, 5×5×5 k-mesh): 34 s on 4 vCPUs (Intel Xeon).", "Together these used 3.4 vCPU-minutes."]}}